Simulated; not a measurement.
{"what": "the N 1s, O 1s and Ga 2p XPS lines at a defect", "defect": "a dangling bond on N, backed by three Ga", "place": "1.3 Å into the GaN from interface 2, the N face, (000-1), of GaN under HfO₂", "stack": "HfO₂ on GaN(0001)", "series": ["XPS lines: the dangling bonds of one stack, in a stack of HfO₂ on GaN(0001)"], "model": "The clean cell has 263 atoms and is 11.5 × 11.5 Å in the plane. It repeats 13 Å of GaN and 10 Å of amorphous HfO₂, with no vacuum. The cell is a periodic stack of 13 Å of GaN(0001), at its own r²SCAN lattice in the plane, and 10 Å of amorphous HfO₂, of about 9.7 g/cm³. The channel's two faces have 14 Ga–O, 12 N–Hf, 3 N–H and 1 Ga–H bonds. The film has just enough oxygen to close every shell. The learned potentials NEP89 and PET-MAD melted the film and cooled it over about 110 ps, with restraints that kept the faces' chosen bonds, the layers and a small dipole, and kept it from crystallising. It was chosen from several such quenches for a clean gap and a weak field in the channel, in r²SCAN. r²SCAN made and undid 12 defects in it, to let it settle, and relaxed its atoms and its period. A real interface has many local structures, and this is only one model.", "method": "XPS binding energies by ΔSCF in VASP 6.6.1, with plane waves to 420 eV and PAW potentials, in the screened hybrid HSE06, the meta-GGA r²SCAN and the GGA PBEsol, each self-consistent. A binding energy is the total energy with one core electron taken from one atom, less the ground state's, with the atoms held. The valence electrons relax about the hole. The hole is spherical and has no spin, and the other core electrons are frozen, so there are no multiplets, spin–orbit splittings, satellites or widths. The structures were relaxed beforehand in our DFT code's HSE06. The runs have the one k-point (¼, ¼, ¼). The electron leaves the cell, and the hole's periodic images are removed by this study's own solution of Komsa and Pasquarello's model, with the layers' calculated optical permittivities. That leaves a lone hole at its nearest interface, with the thick layer on each side going on for ever, and with any layer of under 8.5 Å between them as it is. No layer has free carriers. The defect has the lowest form that a search found near its site, from starts that were built by rule or proposed by learned potentials. It's named as it was built, and its bonds show what it became. Only a few of the added and near atoms have a hole. Most near ones were picked for a bond to an added atom or for the largest change of their potential in our DFT code, so they aren't typical. Each charge has the spin that a search for lower electronic states found in our DFT code, and keeps it with the hole. Of the charges that stayed at the defect, those given are up to three that HSE06 has lowest as the Fermi level crosses the gap of GaN, with the one at its top, and the neutral one of a bare O vacancy. None under −4 was tried, and those over +4 only for some impurities and added protons. The defect's own images are removed by that model too, with static permittivities, and its cell is lined up with the clean stack at the far atoms. The PAW files are Ga_d, H, Hf_sv_GW, N and O. VASP's warning from BRMIX comes once, as a charged cell's run starts from neutral atoms' densities, and is harmless there. Where mixing didn't settle, a run went on by direct minimisation, and any error from FEXCP is that first try's.", "known_errors": "Against measurements, this study's HSE06 values (r²SCAN's at metals) were off on average by 0.32 eV (28.4%) in 55 shifts of atoms at interfaces or defects (with the right sign in 50 of the 51 of 0.3 eV or more), 0.33 eV (12.1%) in 16 shifts between layers (with the right sign in 16 of the 16 of 0.3 eV or more) and 0.42 eV (42% of a typical shift of 1 eV) in 38 lines counted from another element's or from a metal's Fermi level. Our marks are 25% with nine right signs in ten for each of the first two groups, and 0.5 eV for the third. By those, the first misses. Without GeO₂'s values, whose miss led us to change Ge's PAW file, the first group was 0.29 eV (26.6%) off, and the first misses. 49 more measured values have no calculated one. A measured peak's assignment to a bonding is itself often inferred, and some were measured on another shell, as Ga's and Ge's 3d. Of the shifts in the first two groups, O's 12 were 0.50 eV (32.1%) off; Ga's 6 were 0.39 eV (55%) off, too small. As a test of the frozen core, HSE06's shifts between gas molecules were set against all-electron ΔSCF in PySCF: N 1s was, on average over 5 shifts, 0.07 eV (2%) off; O 1s was, on average over 15 shifts, 0.02 eV (1%) off; Ga 2p was, on average over 2 shifts, 0.08 eV (5%) too large. In r²SCAN, a cell of twice the area moved six shifts in three clean stacks by up to 0.04 eV (4% of a shift of 1 eV), and a 4 × 4 mesh of k-points by up to 0.01. A shift between two layers includes this model's interface dipole. Its error can only be judged from the band offsets, which have the functional's own error too. In our DFT code's HSE06 its barrier for holes from GaN into amorphous HfO₂, at its (0001) face, is 0.45 eV (75%) over the median of 5 laboratories' measurements, which span 1.1 eV. In our DFT code's HSE06 its barrier for holes from GaN into amorphous HfO₂, at its (000-1) face, is 0.71 eV (51%) under one laboratory's measurement. Over this study's defects the size checks average 0.02, 0.03 and 0.07 eV at charges 0, ±1 and ±2 (about 9, 3 and 6% of the initial-state changes), though far-reaching forms have none. At ±3 and ±4, where few have one, the correction for the defect's images averages 0.4 eV (25%). No higher charge has one, so those are the least sure. ", "notes": ["With the defect in charge +1, the defect has rebonded, and left the site at which it was built."], "conventions": "A shift is positive where the binding energy is higher, and counts from a layer's mean line in the clean stack: N 1s and Ga 2p from that of the GaN and O 1s from that of the amorphous HfO₂. A mean line is that of the layer's regular inner atoms, with their mean initial state and the mean screening of up to three of them. A shift's initial-state part is that of the core's Kohn–Sham level in the ground state, and its final-state part is the rest, which comes from how the hole is screened. Each binding energy is calculated as a difference from the same line in a gas, and put on an absolute scale by the measured N 1s at 405.56 eV in NH₃ (as given in Huang, J. Chem. Theory Comput., 20, 7990, 2024) and O 1s at 539.9 eV in H₂O (as given in Huang, J. Chem. Theory Comput., 20, 7990, 2024). A shift uses no measured value. The valence edge of GaN is its bulk's, at the layer's middle in the clean stack, in each functional's own bands, and a crystal's includes spin–orbit coupling. Its distance from this cell's last filled level is our DFT code's, with r²SCAN's for PBEsol. A measurement from the Fermi level is higher by that level's height over the edge. An IAO charge is an atom's charge in our DFT code's intrinsic atomic orbitals, in HSE06, without the hole. Atoms keep their numbers in the clean stack. A depth counts from the plane that divides two layers, which an interface's own atoms can lie on either side of. Interface 1 is the Ga face, (0001), of GaN under HfO₂. Interface 2 is the N face, (000-1), of GaN under HfO₂. Added atoms follow the last. A change is an atom's binding energy with the defect, less its own in the clean stack. Places in Å count from the defect's centre, with z across the layers. A size check is what a cell of twice the area, relaxed again, would add to a line's initial-state part, going by the potential at that atom in our DFT code's HSE06. The values don't include it.", "mean_lines_of_the_clean_stack": [{"line": "Ga 2p", "layer": "GaN", "inner_atoms": 45, "of_which_a_hole_counts_in_the_mean": 1, "shift_eV": "the zero", "Ga 2p binding energy from the valence edge of GaN, less that of gaseous GaCl₃ from the vacuum, eV": {"HSE06": -11.13, "r²SCAN": -10.54, "PBEsol": -10.23}, "standard_deviation_of_their_initial_state_shifts_in_PBEsol_eV": 0.06, "slope_of_the_layer's_initial_state_shifts_along_z_in_PBEsol_eV_per_nm": 0.14, "part of the line that is screening by the other layers, in the continuum model, eV": 0.01}, {"line": "N 1s", "layer": "GaN", "inner_atoms": 45, "of_which_a_hole_counts_in_the_mean": 1, "shift_eV": "the zero", "N 1s binding energy from the valence edge of GaN, eV": {"HSE06": 395.26, "r²SCAN": 395.72, "PBEsol": 396.18}, "standard_deviation_of_their_initial_state_shifts_in_PBEsol_eV": 0.05, "slope_of_the_layer's_initial_state_shifts_along_z_in_PBEsol_eV_per_nm": 0.14, "part of the line that is screening by the other layers, in the continuum model, eV": 0.01}, {"line": "O 1s", "layer": "amorphous HfO₂", "inner_atoms": 37, "of_which_a_hole_counts_in_the_mean": 3, "shift_eV": "the zero", "O 1s binding energy from the valence edge of GaN, eV": {"HSE06": 528.29, "r²SCAN": 528.85, "PBEsol": 529.21}, "standard_deviation_of_their_initial_state_shifts_in_PBEsol_eV": 0.27, "slope_of_the_layer's_initial_state_shifts_along_z_in_PBEsol_eV_per_nm": -0.26, "part of the line that is screening by the other layers, in the continuum model, eV": -0.02}], "the_same_atoms_in_the_clean_stack": [{"atom": "N2", "place": "1.2 Å into the GaN from interface 2", "bonds_angstrom": {"H166": 1.023, "Ga20": 1.91, "Ga23": 1.943, "Ga17": 1.948}, "iao_charge": -0.84, "N 1s shift, eV": {"HSE06": 0.3, "r²SCAN": 0.32, "PBEsol": 0.24}, "parts_of_PBEsol's_shift_eV": {"initial_state": -0.2, "final_state": 0.44}}, {"atom": "O231", "place": "1.3 Å into the amorphous HfO₂ from interface 2", "bonds_angstrom": {"Hf250": 2.038, "Hf213": 2.176, "Hf226": 2.224}, "bond_angles_degrees": [111, 115, 116], "iao_charge": -0.81, "O 1s shift, eV": {"HSE06": -0.3, "r²SCAN": -0.3, "PBEsol": -0.28}, "parts_of_PBEsol's_shift_eV": {"initial_state": -0.17, "final_state": -0.11}}, {"atom": "Ga23", "place": "1.6 Å into the GaN from interface 2", "bonds_angstrom": {"N9": 1.933, "N2": 1.943, "N5": 1.947, "N38": 1.996}, "iao_charge": 0.84, "Ga 2p shift, eV": {"HSE06": -0.1, "r²SCAN": -0.12, "PBEsol": -0.11}, "parts_of_PBEsol's_shift_eV": {"initial_state": -0.13, "final_state": 0.02}}], "with_the_defect": [{"charge": "+1", "net_spin_moment_mu_B": 0, "Fermi levels at which our DFT code's HSE06 has it lowest of the charges that stayed at the defect, in eV over the valence edge of GaN where that layer comes nearest, in a gap of 3.21 eV": [0.0, 1.5], "place": "0.9 Å into the GaN from interface 2", "new_bonds_angstrom": {"N2–O231": 1.48}, "broken_bonds_angstrom": {"Hf184–O233": 2.98, "Hf214–O233": 3.06, "Hf226–O231": 2.84}, "atoms_with_a_hole": [{"atom": "N2", "which": "0.0 Å from the defect's centre", "place": "0.9 Å into the GaN from interface 2", "bonds_angstrom": {"O231": 1.478, "Ga17": 1.947, "Ga20": 1.988, "Ga23": 1.993}, "iao_charge": -0.47, "N 1s shift, eV": {"HSE06": 1.7, "r²SCAN": 1.68, "PBEsol": 1.62}, "parts_of_PBEsol's_shift_eV": {"initial_state": 1.55, "final_state": 0.07}, "change_eV": {"HSE06": 1.4, "r²SCAN": 1.35, "PBEsol": 1.38}, "parts_of_PBEsol's_change_eV": {"initial_state": 1.75, "final_state": -0.37}, "size_check_eV": 0.05}, {"atom": "O231", "which": "1.5 Å from the defect's centre", "place": "0.4 Å into the amorphous HfO₂ from interface 2", "bonds_angstrom": {"N2": 1.478, "Hf213": 2.348, "Hf250": 2.398}, "bond_angles_degrees": [93, 113, 122], "iao_charge": -0.56, "O 1s shift, eV": {"HSE06": 1.31, "r²SCAN": 1.29, "PBEsol": 1.25}, "parts_of_PBEsol's_shift_eV": {"initial_state": 1.39, "final_state": -0.14}, "change_eV": {"HSE06": 1.61, "r²SCAN": 1.58, "PBEsol": 1.54}, "parts_of_PBEsol's_change_eV": {"initial_state": 1.57, "final_state": -0.03}, "size_check_eV": 0.05}, {"atom": "Ga23", "which": "2.0 Å from the defect's centre", "place": "1.5 Å into the GaN from interface 2", "bonds_angstrom": {"N9": 1.93, "N5": 1.948, "N2": 1.993, "N38": 2.006}, "iao_charge": 0.83, "Ga 2p shift, eV": {"HSE06": 0.1, "r²SCAN": 0.06, "PBEsol": 0.06}, "parts_of_PBEsol's_shift_eV": {"initial_state": 0.08, "final_state": -0.02}, "change_eV": {"HSE06": 0.2, "r²SCAN": 0.18, "PBEsol": 0.17}, "parts_of_PBEsol's_change_eV": {"initial_state": 0.21, "final_state": -0.04}, "size_check_eV": 0.04}], "near_atoms_angstrom": {"N2": [0.0, 0.0, 0.0], "O231": [-0.53, 0.25, -1.36], "Ga17": [-1.31, 1.18, 0.83], "Ga20": [1.81, 0.61, 0.56], "Ga23": [-0.27, -1.9, 0.54], "N1": [-2.95, 0.56, 0.06], "N3": [-0.91, 2.94, 0.02], "N5": [-2.09, -2.27, -0.07], "N38": [-0.33, -1.84, 2.54], "N35": [1.84, 0.48, 2.52], "N32": [-1.24, 1.21, 2.73], "Hf213": [-2.4, -1.06, -1.89], "Ga47": [0.11, -0.08, 3.24], "N6": [3.2, -0.62, -0.12], "N7": [2.26, 2.38, -0.11], "N9": [1.1, -3.16, 0.02], "Hf250": [-1.62, 2.3, -1.95]}, "PBEsol's initial-state changes of the near atoms' lines, with no hole, eV": {"N2 1s": 1.75, "O231 1s": 1.57, "Ga17 2p": 0.08, "Ga20 2p": 0.33, "Ga23 2p": 0.21, "N1 1s": 0.07, "N3 1s": 0.01, "N5 1s": 0.18, "N38 1s": 0.2, "N35 1s": 0.27, "N32 1s": 0.12, "Hf213 4f": 0.34, "Ga47 2p": 0.11, "N6 1s": 0.16, "N7 1s": 0.06, "N9 1s": 0.09, "Hf250 4f": 0.17}}, {"charge": "−1", "net_spin_moment_mu_B": 0, "Fermi levels at which our DFT code's HSE06 has it lowest of the charges that stayed at the defect, in eV over the valence edge of GaN where that layer comes nearest, in a gap of 3.21 eV": [1.51, 3.21], "place": "1.1 Å into the GaN from interface 2", "broken_bonds_angstrom": {"Hf226–O233": 3.35}, "atoms_with_a_hole": [{"atom": "N2", "which": "0.0 Å from the defect's centre", "place": "1.1 Å into the GaN from interface 2", "bonds_angstrom": {"Ga20": 1.848, "Ga23": 1.864, "Ga17": 1.865}, "bond_angles_degrees": [110, 114, 117], "iao_charge": -0.93, "N 1s shift, eV": {"HSE06": -1.79, "r²SCAN": -1.72, "PBEsol": -1.65}, "parts_of_PBEsol's_shift_eV": {"initial_state": -1.61, "final_state": -0.04}, "change_eV": {"HSE06": -2.09, "r²SCAN": -2.04, "PBEsol": -1.89}, "parts_of_PBEsol's_change_eV": {"initial_state": -1.4, "final_state": -0.49}, "size_check_eV": 0.01}, {"atom": "O231", "which": "3.0 Å from the defect's centre", "place": "1.5 Å into the amorphous HfO₂ from interface 2", "bonds_angstrom": {"Hf250": 2.049, "Hf213": 2.133, "Hf226": 2.143}, "bond_angles_degrees": [112, 114, 132], "iao_charge": -0.77, "O 1s shift, eV": {"HSE06": -0.49, "r²SCAN": -0.46, "PBEsol": -0.45}, "parts_of_PBEsol's_shift_eV": {"initial_state": -0.34, "final_state": -0.11}, "change_eV": {"HSE06": -0.19, "r²SCAN": -0.16, "PBEsol": -0.17}, "parts_of_PBEsol's_change_eV": {"initial_state": -0.16, "final_state": -0.01}, "size_check_eV": 0.01}, {"atom": "Ga23", "which": "1.9 Å from the defect's centre", "place": "1.5 Å into the GaN from interface 2", "bonds_angstrom": {"N2": 1.864, "N9": 1.958, "N5": 1.963, "N38": 2.048}, "iao_charge": 0.81, "Ga 2p shift, eV": {"HSE06": -0.83, "r²SCAN": -0.82, "PBEsol": -0.77}, "parts_of_PBEsol's_shift_eV": {"initial_state": -0.75, "final_state": -0.02}, "change_eV": {"HSE06": -0.73, "r²SCAN": -0.7, "PBEsol": -0.66}, "parts_of_PBEsol's_change_eV": {"initial_state": -0.62, "final_state": -0.04}, "size_check_eV": 0.0}], "near_atoms_angstrom": {"N2": [0.0, 0.0, 0.0], "Ga20": [1.67, 0.63, 0.47], "Ga23": [-0.37, -1.78, 0.4], "Ga17": [-1.33, 1.19, 0.55], "O231": [-1.19, 0.7, -2.66], "Ga47": [-0.01, 0.0, 3.02], "N38": [-0.46, -1.8, 2.45], "N35": [1.76, 0.57, 2.45], "N5": [-2.19, -2.19, -0.21], "N1": [-3.04, 0.65, -0.17], "N32": [-1.37, 1.29, 2.51], "N6": [3.1, -0.56, -0.25], "N3": [-1.06, 3.03, -0.16], "N7": [2.13, 2.43, -0.25], "N9": [0.99, -3.1, -0.12], "Hf213": [-2.46, -0.92, -2.09], "O244": [1.8, -0.89, -2.96]}, "PBEsol's initial-state changes of the near atoms' lines, with no hole, eV": {"N2 1s": -1.4, "Ga20 2p": -0.56, "Ga23 2p": -0.62, "Ga17 2p": -0.61, "O231 1s": -0.16, "Ga47 2p": -0.34, "N38 1s": -0.41, "N35 1s": -0.36, "N5 1s": -0.34, "N1 1s": -0.15, "N32 1s": -0.37, "N6 1s": -0.25, "N3 1s": -0.37, "N7 1s": -0.27, "N9 1s": -0.23, "Hf213 4f": -0.11, "O244 1s": -0.15}}], "agreement_of_the_functionals_on_the_changes": {"margin": 0.1, "all methods": {"on_each_atom's_sign": {"agree": 6, "disagree": 0}, "on_each_pair's_order": {"agree": 15, "disagree": 0}}, "r²SCAN against HSE06": {"on_each_atom's_sign": {"agree": 6, "disagree": 0}, "on_each_pair's_order": {"agree": 15, "disagree": 0}, "mean_difference": 0.00167, "mean_absolute_difference_as_percent_of_the_mean_size": 3.4, "mean_absolute_difference_in_changes_between_atoms_as_percent_of_their_mean_size": 2.9}, "PBEsol against HSE06": {"on_each_atom's_sign": {"agree": 6, "disagree": 0}, "on_each_pair's_order": {"agree": 15, "disagree": 0}, "mean_difference": 0.0283, "mean_absolute_difference_as_percent_of_the_mean_size": 6.6, "mean_absolute_difference_in_changes_between_atoms_as_percent_of_their_mean_size": 6.7}}, "median minutes for one hole on 32 CPUs, with each functional starting from the last one's orbitals": {"PBEsol": 8.1, "r²SCAN": 8.3, "HSE06": 68.8}, "run_times": ["single points of the ground state in VASP, in PBEsol, then r²SCAN, then HSE06, 3 runs (262 to 263 atoms): 5,731 to 7,825 s each on 32 vCPUs (AMD EPYC).", "single points with a core hole in VASP, in PBEsol, then r²SCAN, then HSE06, 14 runs (262 to 263 atoms): 3,822 to 9,103 s each on 32 vCPUs (AMD EPYC, Intel Xeon)."]}